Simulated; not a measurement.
{"formula": "KBi2CuS4", "space_group": "Cmc2_1", "property": "quasiparticle band gap", "method": {"name": "G₀W₀ from r²SCAN with the DFT code's correction for the incomplete basis, without phonons or spin–orbit coupling, but for the values that name the coupling", "program": "The DFT code, with the basis correction from", "known_error": "In our tests on 40 compounds of Cu, G₀W₀ from r²SCAN with the basis correction and the self-energy's diagonal alone missed 26 measured band gaps by 0.3 eV on average (by 14% in the median) and by 0.8 at worst, and was too wide in 6 and too narrow in 20. It lay from 0.19 eV below to 0.78 eV above the 14 measured optical gaps, which excitons can lower, and differed from them by 7% in the median. Spin–orbit coupling was included in those tests."}, "notes": ["For the gap with spin–orbit coupling, each band edge is moved as the coupling moves it in r²SCAN.", "Coordinates of k are in the reciprocal axes of the conventional cell.", "The remaining notes are on the crystal's structure and ground state.", "The ground state's two gaps alone don't show whether spin–orbit coupling has inverted the bands."], "structure": {"cell": {"a": 4.022, "b": 13.821, "c": 14.33}, "sites": [["K", "4a", 0, 0.1112, 0], ["Bi", "4a", 0, 0.3493, 0.2098], ["Bi", "4a", 0, 0.3817, 0.827], ["Cu", "4a", 0, 0.1486, 0.5262], ["S", "4a", 0, 0.0158, 0.78], ["S", "4a", 0, 0.2546, 0.373], ["S", "4a", 0, 0.2671, 0.6431], ["S", "4a", 0, 0.4289, 0.0065]], "relaxed_in": "r²SCAN", "starting_structure": "a measured one from the Crystallography Open Database"}, "values": {"band_gap_eV": 1.5, "gap_type": "direct, or nearly so", "valence_top_at": "zone-boundary point k = (0, 1, 0)", "conduction_bottom_at": "zone-boundary point k = (0, 1, 0)", "least_direct_gap_eV": 1.5, "numerical_error_eV": 0.25, "quasiparticle_weight_at_valence_top": 0.68, "quasiparticle_weight_at_conduction_bottom": 0.78, "gap_between_the_same_states_in_r²SCAN_eV": 0.88, "gap_between_the_same_states_with_bare_exchange_eV": 9.6, "band_gap_with_spin_orbit_eV": 0.93, "valence_top_with_spin_orbit_at": "near k = (0, 0.9, 0)", "conduction_bottom_with_spin_orbit_at": "near k = (0, 0.9, 0)", "least_direct_gap_with_spin_orbit_eV": 0.93}, "ground_state": {"method": "r²SCAN", "program": "dft", "energy_above_hull_meV_per_atom": 1, "band_gap_eV": 0.88, "band_gap_with_spin_orbit_eV": 0.3, "magnetic_order": "none"}, "notes_on_the_results": {"notes": ["Other k-points, in another valley or along a flat band, lie so near an edge in energy that whether the gap is direct is too close to tell. Taken at face value, the valence band is about as high at Γ as at the zone-boundary point k = (0, 1, 0).", "On 24 k-points, with the screening and the empty bands cut off at 100 eV, G₀W₀'s gap is an unconverged 1.04 eV between the final edge states. Extrapolating the mesh, from 12 and 24 points, changes that by +0.01 eV. The DFT code's own correction for the incomplete basis, taken from two further runs on that finer mesh, one without it and one with it and with the program's own choice of bands and screening cutoff, changes it by +0.45 eV. The numerical error is about ±0.25 eV, mostly from the basis. The basis's share of that error isn't measured for this crystal, but is taken as 40% of the correction, and at least 0.25 eV.", "The compact d levels of Cu converge very slowly with the basis in GW, so where they form a band edge, the gap rests on the DFT code's correction for that basis, and may be off by a few tenths of an eV.", "With the coupling, r²SCAN's least direct gap is 0.31 eV. Its bands are taken not to be inverted, since the states on the gap's two sides don't exchange their weights on the elements.", "As is usual, this G₀W₀ takes only the self-energy's diagonal, and linearises the quasiparticle equation. The weights Z are from the runs without the basis correction.", "The DFT code gives the quasiparticle levels and their correction for the basis, and our own scripts extrapolate them in k-points and interpolate them onto a denser mesh of k-points."]}, "run_times": {"this_property": ["G₀W₀@r²SCAN quasiparticle energies with their ground state, 2 runs (16 atoms, 987 bands, 100 eV screening cutoff): 74 s (12 k-points) and 88 s (24 k-points) on 16 vCPUs (Intel Xeon).", "r²SCAN single point with band energies, 3 runs (16 atoms): from 16 s (80 k-points, bands at 9 k-points) to 26 s (80 k-points, bands at 1 k-point) on 4 vCPUs, summing to 62 s.", "G₀W₀@r²SCAN quasiparticle energies without the basis correction, with their ground state (16 atoms, 24 k-points, 987 bands, 100 eV screening cutoff): 3.7 min on 4 vCPUs (Intel Xeon).", "G₀W₀@r²SCAN quasiparticle energies with the basis correction, with their ground state (16 atoms, 24 k-points, 574 bands, 100 eV screening cutoff): 3.6 min on 4 vCPUs (Intel Xeon).", "r²SCAN+SOC single point with band energies, 2 runs (16 atoms, 48 k-points): 29 s (with a search for the band edges over many further k-points) and 29 s (bands at 9 k-points) on 16 vCPUs.", "Together these used 92 vCPU-minutes."]}}